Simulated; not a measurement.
{"formula": "Ti", "space_group": "P6_3/mmc", "property": "vacancy", "of": {"defect": "Ti vacancy", "charge": 0}, "method": {"name": "r²SCAN supercell, relaxed in a fixed cell", "program": "dft", "known_error": "In 25 pure metals the vacancy's energy was 0.3 eV from the measured one on average and up to 1.1 eV off; no alloy or metallic compound was checked, and of magnetic compounds only two oxides, whose O vacancies were 0.3 and 0.9 eV too high."}, "notes": ["It is in a supercell of 48 atoms that repeats every 9.3 Å.", "The remaining notes are on the crystal's structure and ground state.", "A real form can lie above another if it is made at high pressure or temperature. DFT can also misrank two forms, as r²SCAN puts rutile above anatase, and hcp Co above bcc."], "caution": "Some of these results are doubtful; see the notes after them.", "structure": {"cell": {"a": 2.936, "c": 4.638}, "sites": [["Ti", "2c", "1/3", "2/3", 0.25]], "relaxed_in": "r²SCAN", "starting_structure": "a measured one from the Crystallography Open Database"}, "values": {"formation_energy_with_its_atom_put_in_its_element_eV": 2.32, "the_same_with_no_atom_moved_eV": 2.4, "formation_energy_with_its_atom_put_in_this_form_of_it_eV": 2.34, "element_as": "ω-Ti (space group P6/mmm, lower in r²SCAN than its usual form)", "change_of_net_moment_muB": null}, "measured": ["Measured on Ti (P63/mmc): vacancy formation energy 1.27 eV."], "ground_state": {"method": "r²SCAN", "program": "dft", "energy_above_hull_meV_per_atom": 22, "magnetic_order": "none"}, "notes_on_the_results": {"notes": ["Relaxing moves the nearest atoms: 12 Ti by 0.01 Å inwards on average.", "A learned potential (PET-OMat) gave DFT its first guess, and found no other low minimum by pushing the atoms around this vacancy.", "It came out with a moment of 0.8 μB, which isn't settled, since r²SCAN gives false moments to some non-magnetic metals.", "The remaining notes are on the crystal's structure and ground state.", "The crystal lies 22 meV per atom above another structure of this formula, one from the Materials Project in space group P6/mmm."]}, "run_times": {"this_property": ["The learned potential PET-OMat, relaxations of a supercell with a vacancy (47 atoms, 1 defect position): 29 s on 16 vCPUs (AMD EPYC).", "r²SCAN relaxation in a fixed cell, 3 runs (3×3×3 k-mesh, 3 steps): from 89 s (47 atoms) to 5.3 min (47 atoms, spin-polarised) on 16 vCPUs (AMD EPYC), summing to 9.0 min.", "r²SCAN single point, 4 runs (47 atoms, spin-polarised): from 97 s (3×3×3 k-mesh) to 11 min (252 k-points) on 16 vCPUs (AMD EPYC), summing to 19 min.", "r²SCAN single point, 2 runs (2 atoms): 1 s (648 k-points) and 4 s (6,048 k-points) on 4 vCPUs (AMD EPYC).", "Together these used 7.5 vCPU-hours.", "Its runs, timed or not, include those on the perfect crystal, but not any shared ones behind its element's energy."]}}